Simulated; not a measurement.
{"material": "MoSi₂ on GaP(001)", "family": "semiconductors under one contact", "design": {"semiconductor": "GaP", "face": "(001)", "contact": "MoSi2"}, "name": "MoSi₂ on GaP(001)", "semiconductor": "GaP", "semiconductor_face": "(001)", "contact": "MoSi2", "contact_structure": "MoSi₂ type", "contact_space_group": "I4/mmm", "spin": "none, so any magnetic order is left out", "terminating_element": null, "segregated_element": null, "method": "Periodic cells of alternating semiconductor and contact, each with two interfaces and its own orientation of the contact, which takes the strain. The learned potential PET-MAD chose each cell's endings and arrangement. Our DFT code then relaxed all but the semiconductor's middle in r²SCAN (PAW, 480 eV). A barrier joins r²SCAN's Fermi level to the bulk's HSE06 band edges through the electrostatic potential in that middle, with spin–orbit coupling in the valence edge. It and the interface energy are means of the cell's two interfaces. The interface energy is against the bulk semiconductor and the strained contact, whose strain energy is the learned potential's, at the chemical potentials given, which are in the middle of any range that is left free, and against the pure element for any added atoms. That with no reservoir has each cell at the potentials that favour it least, of those that the two crystals allow. A relaxation has settled once its forces are under 0.12 eV/Å and the next step promises under 0.03 eV, or once they are under 0.35 eV/Å and two steps have gained under 0.03 eV.", "check_against_measurements": {"summary": "The calculated electron barriers were compared with 84 published values, for cleanly laid metals and a few silicides on 16 semiconductors, and their difference between two semiconductors under one contact was 0.42 eV off (root mean square), or 0.38 eV without two partly finished cases. Diamond, SiC, GaN and ZnO were then set aside, as their barriers had been 0.6 to 1.2 eV off in separate checks of changing the contact, and on the other eleven it was 0.30 eV off, against 0.58 eV for predicting none, with barriers that were 0.16 eV too low on average, and nearly 0.4 eV on ZnS, ZnTe and CdTe. The difference between two contacts on one III–V crystal was worse than predicting none, and so was that between two nitrides or other such compounds on Si or Ge. On Ge, counting a later comparison, six of the seven contacts that were calculated under 0.35 eV measure 0.49 to 0.60. The ordered alloys, InAs, GaSb, AlSb, AlP, BP, BAs, BeTe, CdSe, the polar faces of CdS, compound contacts on any of these but Si and Ge, hole barriers, interface energies and the effect of changing the face are unchecked.", "properties": {"electron barrier": {"bar": "missed, with an error in a change of 0.42 eV, against a bar of 0.40 and 1.50 for predicting no change, once two partly finished cases are counted", "least_change_taken_as_resolved": "0.45 eV"}}, "failed": {"a barrier's change between two contacts on one III–V crystal": "an error in a change of 0.22 eV, against a bar of 0.40 and 0.17 for predicting no change", "a barrier's change between two nitrides or other such compounds on Si or Ge": "an error in a change of 0.36 eV, against a bar of 0.40 and 0.26 for predicting no change"}}, "notes": ["every interface is clean and at 0 K; the search lets the outer 3 to 4 Å of each crystal mix, which for a reactive metal can take up most or all of the contact, as that may be only 11 Å thick", "the search is short and can miss the lowest arrangement, and the barriers have no image lowering or band bending", "the k-mesh is shifted to leave out the zone's centre, so states at a band's very edge aren't sampled; a negative barrier means that the Fermi level lies in the band, and its size is rough", "VASP supplied the band edges' small steps from the k-mesh to the true extrema, and the spin–orbit shift"], "electron_barrier_eV": 1.04, "hole_barrier_eV": 1.2, "hse06_band_gap_eV": 2.23, "interface_energy_J_per_m2": 1.9, "interface_energy_with_no_reservoir_J_per_m2": 1.99, "values_are": "means over the cells", "cells_without_a_result": 0, "barrier_standard_error_eV": 0.18, "barrier_standard_error_is": "from the difference between a cell's two interfaces", "chemical_potentials_against_the_elements_eV": {"Ga": -0.53, "P": -0.53, "Mo": -0.71, "Si": -0.35}, "cells": [{"contact_face": "(110)", "contact_strains_percent": [2.1, -1.4], "area_angstrom2": 89.1, "formula": "Ga48Mo32P48Si60", "electron_barrier_eV": 0.87, "hole_barrier_eV": 1.37, "interface_energy_J_per_m2": 1.9, "rough_electron_barriers_at_the_semiconductors_upper_and_lower_faces_from_the_field_in_its_middle_eV": [1.22, 0.51], "k_mesh": [4, 2, 1], "largest_force_eV_per_angstrom": 0.061, "relaxation_settled": true, "thickest_mixed_layer_angstrom": 0.2, "contact_atoms": 92, "contact_atoms_over_3.6_angstrom_from_the_semiconductors": 60, "structure_from_the_learned_potential": {"lattice_angstrom": [[-7.707, 0.0, 0.0], [-3.854, -11.561, 0.0], [0.008, 3.045, 36.348]], "species": ["Si", "Si", "Si", "Si", "Si", "Si", "Mo", "Mo", "Si", "Si", "Si", "Si", "Mo", "Mo", "Mo", "Si", "Si", "Mo", "Si", "Si", "Si", "Si", "Mo", "Si", "Si", "Si", "Si", "Mo", "Mo", "Mo", "P", "P", "Mo", "Mo", "P", "P", "P", "P", "Ga", "Ga", "Ga", "Ga", "Ga", "Ga", "P", "P", "P", "P", "P", "P", "Ga", "Ga", "Ga", "Ga", "Ga", "Ga", "P", "P", "P", "P", "P", "P", "Ga", "Ga", "Ga", "Ga", "Ga", "Ga", "P", "P", "P", "P", "P", "P", "Ga", "Ga", "Ga", "Ga", "Ga", "Ga", "P", "P", "P", "P", "P", "P", "Ga", "Ga", "Ga", "Ga", "Ga", "Ga", "P", "P", "P", "P", "P", "P", "Ga", "Ga", "Ga", "Ga", "Ga", "Ga", "P", "P", "P", "P", "P", "P", "Ga", "Ga", "Ga", "Ga", "Ga", "Ga", "P", "P", "P", "P", "P", "P", "Ga", "Ga", "Ga", "Ga", "Ga", "Ga", "Mo", "Si", "Si", "Si", "Si", "Si", "Si", "Si", "Si", "Si", "Si", "Mo", "Mo", "Mo", "Mo", "Si", "Mo", "Mo", "Si", "Mo", "Mo", "Mo", "Si", "Si", "Si", "Si", "Si", "Si", "Si", "Si", "Mo", "Mo", "Mo", "Mo", "Mo", "Si", "Si", "Si", "Si", "Si", "Si", "Si", "Si", "Si", "Si", "Mo", "Mo", "Mo", "Mo", "Mo", "Si", "Si", "Si", "Si", "Si", "Si", "Si", "Si", "Si", "Si"], "cartesian_positions_angstrom": [[-6.44, -1.9, -14.798], [-1.274, -1.901, -14.797], [-5.128, -8.851, -14.714], [-10.292, -8.851, -14.715], [-8.983, -6.515, -14.71], [-6.438, -6.513, -14.711], [-3.857, -11.163, -14.758], [-7.71, -4.208, -14.753], [-8.972, -11.155, -14.691], [-5.12, -4.207, -14.69], [-6.448, -11.155, -14.692], [-2.592, -4.206, -14.69], [-3.857, -1.904, -14.729], [-3.857, -6.52, -14.67], [-7.711, -8.843, -14.663], [-5.226, -1.904, -12.585], [-2.488, -1.906, -12.581], [-7.71, -1.905, -12.55], [-10.307, -11.198, -12.502], [-2.538, -6.429, -12.489], [-5.173, -6.432, -12.49], [-5.112, -11.2, -12.502], [-3.855, -8.96, -12.484], [-6.457, -4.178, -12.487], [-8.962, -4.176, -12.486], [-6.383, -8.923, -12.473], [-9.035, -8.92, -12.471], [-7.709, -6.426, -12.461], [-3.855, -4.152, -12.407], [-7.709, -11.216, -12.404], [-3.859, -1.911, -10.592], [-3.86, -5.742, -10.39], [-5.642, -7.684, -10.4], [-9.781, -7.68, -10.399], [-7.712, -9.628, -10.357], [-7.712, -1.955, -10.206], [-3.853, -9.5, -10.161], [-7.705, -6.153, -10.114], [-5.768, -1.916, -9.007], [-1.949, -1.916, -9.009], [-5.75, -5.637, -8.773], [-9.575, -9.756, -8.774], [-5.846, -9.76, -8.78], [-1.958, -5.638, -8.775], [-5.76, -7.704, -7.514], [-9.654, -7.704, -7.511], [-5.757, -3.758, -7.486], [-1.951, -3.759, -7.488], [-5.753, -0.081, -7.484], [-1.953, -0.082, -7.484], [-7.706, -7.701, -6.143], [-7.708, -3.841, -6.122], [-3.854, -7.714, -6.122], [-3.854, -3.852, -6.094], [-3.852, -0.002, -6.093], [-7.706, -0.008, -6.125], [-7.708, -5.781, -4.769], [-7.708, -1.927, -4.769], [-3.854, -5.781, -4.769], [-3.854, -1.927, -4.769], [-7.708, -9.634, -4.769], [-3.854, -9.634, -4.769], [-5.781, -9.634, -3.406], [-5.781, -5.781, -3.406], [-9.634, -9.634, -3.406], [-1.927, -5.781, -3.406], [-1.927, -1.927, -3.406], [-5.781, -1.927, -3.406], [-5.781, -7.708, -2.044], [-5.781, -3.854, -2.044], [-9.634, -7.708, -2.044], [-1.927, -3.854, -2.044], [-1.927, 0.0, -2.044], [-5.781, 0.0, -2.044], [-3.854, -11.561, -0.681], [-3.854, -7.708, -0.681], [-7.708, -11.561, -0.681], [-7.708, -7.708, -0.681], [-7.708, -3.854, -0.681], [-3.854, -3.854, -0.681], [-3.854, -9.634, 0.681], [-3.854, -5.781, 0.681], [-7.708, -9.634, 0.681], [-7.708, -5.781, 0.681], [-7.708, -1.927, 0.681], [-3.854, -1.927, 0.681], [-5.781, -1.927, 2.044], [-9.634, -9.634, 2.044], [-1.927, -1.927, 2.044], [-5.781, -9.634, 2.044], [-5.781, -5.781, 2.044], [-9.634, -5.781, 2.044], [-5.781, 0.0, 3.406], [-9.634, -7.708, 3.406], [-1.927, 0.0, 3.406], [-5.781, -7.708, 3.406], [-5.781, -3.854, 3.406], [-1.927, -3.854, 3.406], [-3.854, -3.854, 4.769], [-7.708, -11.561, 4.769], [-7.708, -3.854, 4.769], [-3.854, -11.561, 4.769], [-3.854, -7.708, 4.769], [-7.708, -7.708, 4.769], [-3.855, -1.938, 6.144], [-7.708, -9.636, 6.13], [-7.709, -1.927, 6.13], [-3.855, -9.626, 6.144], [-3.856, -5.781, 6.124], [-7.708, -5.781, 6.117], [-1.93, -5.78, 7.472], [-5.778, -5.779, 7.474], [-5.787, -9.631, 7.502], [-9.628, -9.63, 7.502], [-1.921, -1.932, 7.501], [-5.788, -1.929, 7.501], [-9.637, -11.561, 8.87], [-1.928, -0.003, 8.87], [-5.807, -3.871, 8.875], [-1.906, -3.875, 8.874], [-5.806, -7.689, 8.872], [-9.613, -7.687, 8.872], [-3.855, -3.767, 10.218], [-3.856, -7.798, 10.216], [-7.71, -0.336, 10.245], [-7.708, -11.24, 10.244], [-7.709, -7.262, 10.279], [-7.71, -4.287, 10.288], [-7.705, -5.794, 12.512], [-5.103, -5.793, 12.528], [-2.596, -5.794, 12.534], [-5.113, -10.399, 12.556], [-5.113, -1.186, 12.561], [-2.585, -1.186, 12.566], [-10.292, -10.402, 12.565], [-1.287, -3.444, 12.591], [-8.992, -8.141, 12.588], [-6.415, -8.14, 12.59], [-6.413, -3.447, 12.595], [-7.705, -1.169, 12.628], [-7.704, -10.42, 12.63], [-3.851, -8.111, 12.67], [-3.851, -3.478, 12.674], [-6.435, -5.793, 14.778], [-7.704, -3.49, 14.836], [-7.704, -8.102, 14.835], [-8.971, -5.793, 14.778], [-3.85, -5.794, 14.838], [-3.85, -10.427, 14.846], [-3.85, -1.164, 14.851], [-6.426, -1.164, 14.82], [-6.425, -10.424, 14.816], [-1.273, -1.164, 14.82], [-8.981, -10.424, 14.816], [-2.569, -3.485, 14.848], [-10.276, -8.101, 14.844], [-5.13, -8.102, 14.843], [-5.13, -3.484, 14.848], [-7.703, -10.416, 17.106], [-3.85, -8.103, 17.109], [-7.703, -5.794, 17.104], [-3.849, -3.484, 17.118], [-7.703, -1.178, 17.107], [-5.124, -10.416, 17.082], [-8.974, -8.101, 17.095], [-5.125, -5.792, 17.087], [-1.267, -3.483, 17.099], [-5.123, -1.174, 17.096], [-10.282, -10.416, 17.083], [-6.431, -8.1, 17.096], [-2.572, -5.792, 17.087], [-6.431, -3.482, 17.1], [-2.575, -1.173, 17.096], [-3.849, -1.178, 19.376], [-3.849, -10.42, 19.335], [-7.702, -8.098, 19.376], [-3.849, -5.785, 19.373], [-7.703, -3.492, 19.379], [-1.27, -1.171, 19.354], [-8.971, -10.419, 19.336], [-5.124, -8.101, 19.354], [-8.971, -5.789, 19.362], [-5.119, -3.486, 19.369], [-6.427, -1.171, 19.354], [-6.433, -10.418, 19.336], [-10.28, -8.1, 19.354], [-6.433, -5.788, 19.362], [-2.577, -3.485, 19.369]]}, "structure_relaxed_in_r2scan": {"lattice_angstrom": [[-7.707, 0.0, 0.0], [-3.854, -11.561, 0.0], [-0.001, 3.027, 36.308]], "species": ["Si", "Si", "Si", "Si", "Si", "Si", "Mo", "Mo", "Si", "Si", "Si", "Si", "Mo", "Mo", "Mo", "Si", "Si", "Mo", "Si", "Si", "Si", "Si", "Mo", "Si", "Si", "Si", "Si", "Mo", "Mo", "Mo", "P", "P", "Mo", "Mo", "P", "P", "P", "P", "Ga", "Ga", "Ga", "Ga", "Ga", "Ga", "P", "P", "P", "P", "P", "P", "Ga", "Ga", "Ga", "Ga", "Ga", "Ga", "P", "P", "P", "P", "P", "P", "Ga", "Ga", "Ga", "Ga", "Ga", "Ga", "P", "P", "P", "P", "P", "P", "Ga", "Ga", "Ga", "Ga", "Ga", "Ga", "P", "P", "P", "P", "P", "P", "Ga", "Ga", "Ga", "Ga", "Ga", "Ga", "P", "P", "P", "P", "P", "P", "Ga", "Ga", "Ga", "Ga", "Ga", "Ga", "P", "P", "P", "P", "P", "P", "Ga", "Ga", "Ga", "Ga", "Ga", "Ga", "P", "P", "P", "P", "P", "P", "Ga", "Ga", "Ga", "Ga", "Ga", "Ga", "Mo", "Si", "Si", "Si", "Si", "Si", "Si", "Si", "Si", "Si", "Si", "Mo", "Mo", "Mo", "Mo", "Si", "Mo", "Mo", "Si", "Mo", "Mo", "Mo", "Si", "Si", "Si", "Si", "Si", "Si", "Si", "Si", "Mo", "Mo", "Mo", "Mo", "Mo", "Si", "Si", "Si", "Si", "Si", "Si", "Si", "Si", "Si", "Si", "Mo", "Mo", "Mo", "Mo", "Mo", "Si", "Si", "Si", "Si", "Si", "Si", "Si", "Si", "Si", "Si"], "cartesian_positions_angstrom": [[-6.437, -1.882, -14.762], [-1.266, -1.883, -14.762], [-5.118, -8.822, -14.674], [-10.294, -8.821, -14.674], [-8.971, -6.507, -14.673], [-6.44, -6.506, -14.673], [-3.852, -11.133, -14.714], [-7.706, -4.206, -14.715], [-8.969, -11.139, -14.659], [-5.112, -4.178, -14.676], [-6.443, -11.139, -14.659], [-2.591, -4.177, -14.675], [-3.852, -1.876, -14.686], [-3.852, -6.506, -14.636], [-7.706, -8.811, -14.621], [-5.234, -1.883, -12.531], [-2.47, -1.881, -12.531], [-7.706, -1.897, -12.585], [-10.316, -11.207, -12.443], [-2.543, -6.365, -12.464], [-5.16, -6.365, -12.465], [-5.097, -11.206, -12.445], [-3.853, -8.933, -12.439], [-6.45, -4.156, -12.468], [-8.96, -4.157, -12.465], [-6.375, -8.944, -12.431], [-9.039, -8.946, -12.431], [-7.705, -6.407, -12.394], [-3.851, -4.115, -12.409], [-7.706, -11.193, -12.39], [-3.855, -1.911, -10.592], [-3.853, -5.667, -10.382], [-5.551, -7.648, -10.367], [-9.859, -7.651, -10.368], [-7.706, -9.676, -10.343], [-7.71, -2.532, -10.177], [-3.854, -9.495, -10.095], [-7.706, -6.244, -10.052], [-5.827, -1.918, -9.035], [-1.884, -1.917, -9.033], [-5.782, -5.597, -8.77], [-9.548, -9.749, -8.76], [-5.867, -9.748, -8.759], [-1.924, -5.595, -8.773], [-5.749, -7.693, -7.538], [-9.665, -7.692, -7.54], [-5.738, -3.735, -7.461], [-1.97, -3.735, -7.461], [-5.754, -0.088, -7.495], [-1.953, -0.087, -7.494], [-7.708, -7.695, -6.174], [-7.708, -3.84, -6.137], [-3.853, -7.714, -6.139], [-3.854, -3.861, -6.087], [-3.854, -0.007, -6.11], [-7.707, -0.008, -6.141], [-7.708, -5.781, -4.769], [-7.708, -1.927, -4.769], [-3.854, -5.781, -4.769], [-3.854, -1.927, -4.769], [-7.708, -9.634, -4.769], [-3.854, -9.634, -4.769], [-5.781, -9.634, -3.406], [-5.781, -5.781, -3.406], [-9.634, -9.634, -3.406], [-1.927, -5.781, -3.406], [-1.927, -1.927, -3.406], [-5.781, -1.927, -3.406], [-5.781, -7.708, -2.044], [-5.781, -3.854, -2.044], [-9.634, -7.708, -2.044], [-1.927, -3.854, -2.044], [-1.927, 0.0, -2.044], [-5.781, 0.0, -2.044], [-3.854, -11.561, -0.681], [-3.854, -7.708, -0.681], [-7.708, -11.561, -0.681], [-7.708, -7.708, -0.681], [-7.708, -3.854, -0.681], [-3.854, -3.854, -0.681], [-3.854, -9.634, 0.681], [-3.854, -5.781, 0.681], [-7.708, -9.634, 0.681], [-7.708, -5.781, 0.681], [-7.708, -1.927, 0.681], [-3.854, -1.927, 0.681], [-5.781, -1.927, 2.044], [-9.634, -9.634, 2.044], [-1.927, -1.927, 2.044], [-5.781, -9.634, 2.044], [-5.781, -5.781, 2.044], [-9.634, -5.781, 2.044], [-5.781, 0.0, 3.406], [-9.634, -7.708, 3.406], [-1.927, 0.0, 3.406], [-5.781, -7.708, 3.406], [-5.781, -3.854, 3.406], [-1.927, -3.854, 3.406], [-3.854, -3.854, 4.769], [-7.708, -11.561, 4.769], [-7.708, -3.854, 4.769], [-3.854, -11.561, 4.769], [-3.854, -7.708, 4.769], [-7.708, -7.708, 4.769], [-3.853, -1.936, 6.138], [-7.708, -9.636, 6.124], [-7.707, -1.925, 6.124], [-3.854, -9.625, 6.138], [-3.854, -5.78, 6.124], [-7.707, -5.78, 6.118], [-1.928, -5.781, 7.487], [-5.779, -5.78, 7.487], [-5.789, -9.63, 7.503], [-9.627, -9.63, 7.503], [-1.918, -1.932, 7.504], [-5.788, -1.932, 7.504], [-9.635, -11.562, 8.864], [-1.926, -0.001, 8.864], [-5.81, -3.868, 8.873], [-1.894, -3.869, 8.873], [-5.813, -7.693, 8.871], [-9.605, -7.693, 8.871], [-3.851, -3.729, 10.22], [-3.856, -7.839, 10.218], [-7.707, -0.374, 10.237], [-7.707, -11.195, 10.236], [-7.71, -7.271, 10.301], [-7.704, -4.284, 10.306], [-7.707, -5.79, 12.54], [-5.102, -5.789, 12.554], [-2.604, -5.791, 12.554], [-5.118, -10.396, 12.544], [-5.118, -1.182, 12.549], [-2.589, -1.185, 12.546], [-10.296, -10.4, 12.547], [-1.304, -3.44, 12.564], [-9.01, -8.139, 12.562], [-6.403, -8.141, 12.56], [-6.402, -3.443, 12.567], [-7.707, -1.166, 12.629], [-7.707, -10.416, 12.629], [-3.853, -8.102, 12.687], [-3.853, -3.478, 12.69], [-6.439, -5.79, 14.784], [-7.707, -3.492, 14.816], [-7.707, -8.09, 14.814], [-8.975, -5.791, 14.784], [-3.853, -5.79, 14.847], [-3.853, -10.424, 14.839], [-3.853, -1.157, 14.842], [-6.433, -1.163, 14.803], [-6.432, -10.418, 14.8], [-1.273, -1.164, 14.803], [-8.981, -10.419, 14.8], [-2.577, -3.48, 14.831], [-10.284, -8.099, 14.828], [-5.129, -8.1, 14.828], [-5.129, -3.482, 14.832], [-7.707, -10.407, 17.095], [-3.853, -8.1, 17.105], [-7.707, -5.792, 17.096], [-3.853, -3.477, 17.11], [-7.707, -1.178, 17.098], [-5.123, -10.415, 17.069], [-8.973, -8.1, 17.082], [-5.124, -5.79, 17.084], [-1.266, -3.482, 17.087], [-5.121, -1.169, 17.078], [-10.29, -10.415, 17.069], [-6.44, -8.1, 17.083], [-2.582, -5.789, 17.084], [-6.44, -3.481, 17.087], [-2.584, -1.168, 17.078], [-3.853, -1.171, 19.367], [-3.853, -10.418, 19.334], [-7.707, -8.092, 19.37], [-3.853, -5.779, 19.376], [-7.707, -3.493, 19.372], [-1.268, -1.171, 19.338], [-8.971, -10.413, 19.329], [-5.124, -8.1, 19.346], [-8.971, -5.791, 19.358], [-5.119, -3.479, 19.355], [-6.438, -1.17, 19.338], [-6.442, -10.413, 19.329], [-10.29, -8.099, 19.346], [-6.442, -5.79, 19.358], [-2.586, -3.478, 19.355]]}}, {"contact_face": "(110)", "contact_strains_percent": [2.4, -1.7], "area_angstrom2": 89.1, "formula": "Ga48Mo31P48Si60", "electron_barrier_eV": 1.21, "hole_barrier_eV": 1.03, "interface_energy_J_per_m2": 1.9, "rough_electron_barriers_at_the_semiconductors_upper_and_lower_faces_from_the_field_in_its_middle_eV": [1.28, 1.14], "depth_of_the_deepest_atom_whose_bonding_differs_from_the_bulks_angstrom": 4.0, "k_mesh": [4, 2, 1], "largest_force_eV_per_angstrom": 0.117, "relaxation_settled": true, "thickest_mixed_layer_angstrom": 0.3, "contact_atoms": 91, "contact_atoms_over_3.6_angstrom_from_the_semiconductors": 60, "structure_from_the_learned_potential": {"lattice_angstrom": [[-7.707, 0.0, 0.0], [-3.854, -11.561, 0.0], [1.907, 4.987, 36.344]], "species": ["Si", "Si", "Si", "Si", "Si", "Si", "Si", "Si", "Si", "Si", "Mo", "Mo", "Mo", "Mo", "Mo", "Mo", "Si", "Si", "Mo", "Mo", "Si", "Si", "Si", "Si", "Si", "Si", "Si", "Si", "Mo", "Mo", "P", "P", "P", "Mo", "P", "P", "P", "Ga", "Ga", "Ga", "Ga", "Ga", "Ga", "P", "P", "P", "P", "P", "P", "Ga", "Ga", "Ga", "Ga", "Ga", "Ga", "P", "P", "P", "P", "P", "P", "Ga", "Ga", "Ga", "Ga", "Ga", "Ga", "P", "P", "P", "P", "P", "P", "Ga", "Ga", "Ga", "Ga", "Ga", "Ga", "P", "P", "P", "P", "P", "P", "Ga", "Ga", "Ga", "Ga", "Ga", "Ga", "P", "P", "P", "P", "P", "P", "Ga", "Ga", "Ga", "Ga", "Ga", "Ga", "P", "P", "P", "P", "P", "P", "Ga", "Ga", "Ga", "Ga", "Ga", "Ga", "P", "P", "P", "P", "P", "P", "Ga", "Ga", "Ga", "Ga", "Ga", "Ga", "Mo", "Si", "Si", "Si", "Si", "Si", "Si", "Si", "Si", "Si", "Si", "Mo", "Mo", "Mo", "Mo", "Mo", "Mo", "Si", "Si", "Mo", "Mo", "Mo", "Si", "Si", "Si", "Si", "Si", "Si", "Si", "Si", "Si", "Si", "Si", "Si", "Si", "Mo", "Mo", "Mo", "Mo", "Mo", "Si", "Si", "Si", "Si", "Si", "Si", "Si", "Si", "Si", "Si", "Mo", "Mo", "Mo", "Mo", "Mo", "Si", "Si", "Si", "Si", "Si"], "cartesian_positions_angstrom": [[-7.049, -4.618, -14.739], [-8.335, -6.932, -14.738], [-7.058, -0.005, -14.721], [-3.206, -6.945, -14.729], [-8.324, -11.544, -14.719], [-4.469, -4.605, -14.726], [-7.05, -9.26, -14.697], [-8.333, -2.29, -14.692], [-4.48, -9.208, -14.676], [-3.195, -2.342, -14.677], [-1.922, -4.62, -14.727], [-5.758, -6.938, -14.727], [-9.64, -9.233, -14.717], [-5.747, -2.322, -14.713], [-1.912, 0.002, -14.704], [-7.696, -5.778, -12.536], [-5.237, -5.756, -12.52], [-2.446, -5.794, -12.518], [-7.676, -10.366, -12.492], [-7.711, -1.189, -12.486], [-6.408, -8.063, -12.476], [-6.421, -3.449, -12.47], [-1.269, -3.49, -12.464], [-8.963, -8.104, -12.464], [-10.223, -10.397, -12.481], [-5.163, -1.148, -12.47], [-2.601, -1.135, -12.42], [-5.077, -10.419, -12.414], [-3.841, -8.052, -12.37], [-3.84, -3.513, -12.372], [-3.847, -5.784, -10.586], [-3.729, -2.037, -10.272], [-3.994, -9.52, -10.264], [-1.922, 0.002, -10.296], [-7.7, -5.795, -10.196], [-7.692, -1.642, -10.125], [-7.725, -9.941, -10.122], [-9.637, -5.856, -8.943], [-5.77, -5.709, -8.937], [-9.731, -9.718, -8.884], [-5.691, -1.848, -8.881], [-5.845, -9.338, -8.827], [-1.878, -2.211, -8.826], [-5.78, -11.562, -7.584], [-9.68, -7.753, -7.541], [-5.731, -3.81, -7.539], [-5.778, -0.002, -7.453], [-5.795, -7.558, -7.42], [-1.911, -4.003, -7.428], [-7.77, -7.696, -6.126], [-7.643, -3.863, -6.128], [-3.838, -7.709, -6.108], [-3.863, -3.852, -6.109], [-3.83, 0.01, -6.152], [-7.728, -0.009, -6.153], [-7.708, -5.781, -4.769], [-7.708, -1.927, -4.769], [-3.854, -5.781, -4.769], [-3.854, -1.927, -4.769], [-7.708, -9.634, -4.769], [-3.854, -9.634, -4.769], [-5.781, -9.634, -3.406], [-5.781, -5.781, -3.406], [-9.634, -9.634, -3.406], [-1.927, -5.781, -3.406], [-1.927, -1.927, -3.406], [-5.781, -1.927, -3.406], [-5.781, -7.708, -2.044], [-5.781, -3.854, -2.044], [-9.634, -7.708, -2.044], [-1.927, -3.854, -2.044], [-1.927, 0.0, -2.044], [-5.781, 0.0, -2.044], [-3.854, -11.561, -0.681], [-3.854, -7.708, -0.681], [-7.708, -11.561, -0.681], [-7.708, -7.708, -0.681], [-7.708, -3.854, -0.681], [-3.854, -3.854, -0.681], [-3.854, -9.634, 0.681], [-3.854, -5.781, 0.681], [-7.708, -9.634, 0.681], [-7.708, -5.781, 0.681], [-7.708, -1.927, 0.681], [-3.854, -1.927, 0.681], [-5.781, -1.927, 2.044], [-9.634, -9.634, 2.044], [-1.927, -1.927, 2.044], [-5.781, -9.634, 2.044], [-5.781, -5.781, 2.044], [-9.634, -5.781, 2.044], [-5.781, 0.0, 3.406], [-9.634, -7.708, 3.406], [-1.927, 0.0, 3.406], [-5.781, -7.708, 3.406], [-5.781, -3.854, 3.406], [-1.927, -3.854, 3.406], [-3.854, -3.854, 4.769], [-7.708, -11.561, 4.769], [-7.708, -3.854, 4.769], [-3.854, -11.561, 4.769], [-3.854, -7.708, 4.769], [-7.708, -7.708, 4.769], [-3.855, -1.927, 6.12], [-7.702, -9.634, 6.134], [-7.709, -1.927, 6.121], [-3.866, -9.645, 6.142], [-3.862, -5.783, 6.134], [-7.699, -5.771, 6.143], [-1.921, -1.923, 7.474], [-5.788, -1.928, 7.472], [-9.635, -9.633, 7.486], [-9.636, -5.783, 7.487], [-5.787, -9.634, 7.523], [-5.775, -5.778, 7.523], [-9.636, -7.71, 8.856], [-1.94, -3.846, 8.858], [-5.772, -0.01, 8.859], [-5.783, -7.707, 8.9], [-5.761, -3.823, 8.89], [-1.954, -0.028, 8.892], [-3.847, -11.46, 10.233], [-7.719, -3.967, 10.233], [-7.735, -8.1, 10.249], [-3.83, -7.325, 10.25], [-3.827, -3.362, 10.26], [-3.886, -0.466, 10.273], [-3.854, -1.941, 12.517], [-1.274, -1.962, 12.561], [-6.432, -1.922, 12.564], [-5.149, -8.912, 12.572], [-6.41, -6.533, 12.576], [-5.171, -4.306, 12.575], [-6.387, -11.142, 12.578], [-8.994, -6.575, 12.598], [-10.275, -8.866, 12.602], [-9.023, -11.157, 12.599], [-2.542, -4.284, 12.605], [-7.707, -8.869, 12.652], [-3.855, -6.576, 12.657], [-3.852, -11.188, 12.697], [-7.71, -4.258, 12.696], [-5.767, -0.797, 14.846], [-1.944, -3.091, 14.849], [-4.494, -3.079, 14.8], [-3.216, -0.802, 14.804], [-9.636, -7.724, 14.874], [-5.786, -10.037, 14.876], [-5.779, -5.411, 14.877], [-4.496, -7.707, 14.832], [-7.066, -7.736, 14.832], [-0.644, -0.778, 14.838], [-7.065, -3.105, 14.84], [-8.343, -10.025, 14.848], [-3.22, -5.418, 14.854], [-8.35, -5.407, 14.859], [-10.921, -10.036, 14.861], [-6.42, -6.546, 17.111], [-10.274, -8.858, 17.113], [-6.42, -1.922, 17.098], [-6.422, -11.174, 17.101], [-2.568, -4.233, 17.104], [-7.711, -8.88, 17.122], [-3.856, -11.196, 17.118], [-7.713, -4.255, 17.119], [-3.858, -1.945, 17.107], [-3.857, -6.569, 17.127], [-5.144, -4.268, 17.104], [-9.0, -6.584, 17.116], [-9.0, -11.212, 17.101], [-5.145, -8.893, 17.11], [-1.294, -1.961, 17.1], [-8.349, -5.388, 19.366], [-4.493, -7.702, 19.381], [-0.641, -0.767, 19.357], [-8.346, -10.012, 19.36], [-4.494, -3.079, 19.361], [-9.637, -7.729, 19.378], [-5.785, -10.04, 19.37], [-1.933, -3.101, 19.368], [-5.786, -0.79, 19.361], [-5.787, -5.411, 19.375], [-7.074, -3.121, 19.359], [-3.221, -5.43, 19.379], [-10.928, -10.053, 19.368], [-7.071, -7.744, 19.368], [-3.222, -0.807, 19.352]]}, "structure_relaxed_in_r2scan": {"lattice_angstrom": [[-7.707, 0.0, 0.0], [-3.854, -11.561, 0.0], [1.909, 4.99, 36.368]], "species": ["Si", "Si", "Si", "Si", "Si", "Si", "Si", "Si", "Si", "Si", "Mo", "Mo", "Mo", "Mo", "Mo", "Mo", "Si", "Si", "Mo", "Mo", "Si", "Si", "Si", "Si", "Si", "Si", "Si", "Si", "Mo", "Mo", "P", "P", "P", "Mo", "P", "P", "P", "Ga", "Ga", "Ga", "Ga", "Ga", "Ga", "P", "P", "P", "P", "P", "P", "Ga", "Ga", "Ga", "Ga", "Ga", "Ga", "P", "P", "P", "P", "P", "P", "Ga", "Ga", "Ga", "Ga", "Ga", "Ga", "P", "P", "P", "P", "P", "P", "Ga", "Ga", "Ga", "Ga", "Ga", "Ga", "P", "P", "P", "P", "P", "P", "Ga", "Ga", "Ga", "Ga", "Ga", "Ga", "P", "P", "P", "P", "P", "P", "Ga", "Ga", "Ga", "Ga", "Ga", "Ga", "P", "P", "P", "P", "P", "P", "Ga", "Ga", "Ga", "Ga", "Ga", "Ga", "P", "P", "P", "P", "P", "P", "Ga", "Ga", "Ga", "Ga", "Ga", "Ga", "Mo", "Si", "Si", "Si", "Si", "Si", "Si", "Si", "Si", "Si", "Si", "Mo", "Mo", "Mo", "Mo", "Mo", "Mo", "Si", "Si", "Mo", "Mo", "Mo", "Si", "Si", "Si", "Si", "Si", "Si", "Si", "Si", "Si", "Si", "Si", "Si", "Si", "Mo", "Mo", "Mo", "Mo", "Mo", "Si", "Si", "Si", "Si", "Si", "Si", "Si", "Si", "Si", "Si", "Mo", "Mo", "Mo", "Mo", "Mo", "Si", "Si", "Si", "Si", "Si"], "cartesian_positions_angstrom": [[-7.046, -4.62, -14.744], [-8.337, -6.934, -14.744], [-7.05, -0.013, -14.731], [-3.203, -6.95, -14.725], [-8.333, -11.542, -14.731], [-4.473, -4.605, -14.725], [-7.052, -9.266, -14.707], [-8.332, -2.288, -14.702], [-4.481, -9.212, -14.704], [-3.196, -2.344, -14.703], [-1.922, -4.61, -14.724], [-5.753, -6.943, -14.724], [-9.638, -9.229, -14.726], [-5.744, -2.324, -14.722], [-1.911, 0.005, -14.713], [-7.694, -5.777, -12.559], [-5.228, -5.764, -12.505], [-2.454, -5.787, -12.508], [-7.666, -10.38, -12.516], [-7.718, -1.171, -12.512], [-6.406, -8.067, -12.479], [-6.408, -3.433, -12.481], [-1.273, -3.486, -12.469], [-8.978, -8.121, -12.478], [-10.233, -10.391, -12.494], [-5.149, -1.16, -12.478], [-2.611, -1.145, -12.439], [-5.066, -10.408, -12.431], [-3.831, -8.076, -12.378], [-3.844, -3.483, -12.378], [-3.847, -5.781, -10.59], [-3.729, -1.99, -10.265], [-3.988, -9.558, -10.257], [-1.921, 0.004, -10.326], [-7.701, -5.789, -10.204], [-7.697, -1.631, -10.132], [-7.72, -9.938, -10.134], [-9.619, -5.853, -8.909], [-5.785, -5.711, -8.907], [-9.723, -9.741, -8.895], [-5.695, -1.825, -8.891], [-5.843, -9.341, -8.819], [-1.874, -2.21, -8.82], [-5.779, -11.558, -7.584], [-9.68, -7.771, -7.548], [-5.734, -3.792, -7.545], [-5.78, -0.001, -7.433], [-5.786, -7.557, -7.412], [-1.923, -4.002, -7.418], [-7.767, -7.696, -6.131], [-7.65, -3.866, -6.132], [-3.834, -7.71, -6.11], [-3.871, -3.852, -6.11], [-3.824, 0.008, -6.155], [-7.735, -0.008, -6.154], [-7.708, -5.781, -4.769], [-7.708, -1.927, -4.769], [-3.854, -5.781, -4.769], [-3.854, -1.927, -4.769], [-7.708, -9.634, -4.769], [-3.854, -9.634, -4.769], [-5.781, -9.634, -3.406], [-5.781, -5.781, -3.406], [-9.634, -9.634, -3.406], [-1.927, -5.781, -3.406], [-1.927, -1.927, -3.406], [-5.781, -1.927, -3.406], [-5.781, -7.708, -2.044], [-5.781, -3.854, -2.044], [-9.634, -7.708, -2.044], [-1.927, -3.854, -2.044], [-1.927, 0.0, -2.044], [-5.781, 0.0, -2.044], [-3.854, -11.561, -0.681], [-3.854, -7.708, -0.681], [-7.708, -11.561, -0.681], [-7.708, -7.708, -0.681], [-7.708, -3.854, -0.681], [-3.854, -3.854, -0.681], [-3.854, -9.634, 0.681], [-3.854, -5.781, 0.681], [-7.708, -9.634, 0.681], [-7.708, -5.781, 0.681], [-7.708, -1.927, 0.681], [-3.854, -1.927, 0.681], [-5.781, -1.927, 2.044], [-9.634, -9.634, 2.044], [-1.927, -1.927, 2.044], [-5.781, -9.634, 2.044], [-5.781, -5.781, 2.044], [-9.634, -5.781, 2.044], [-5.781, 0.0, 3.406], [-9.634, -7.708, 3.406], [-1.927, 0.0, 3.406], [-5.781, -7.708, 3.406], [-5.781, -3.854, 3.406], [-1.927, -3.854, 3.406], [-3.854, -3.854, 4.769], [-7.708, -11.561, 4.769], [-7.708, -3.854, 4.769], [-3.854, -11.561, 4.769], [-3.854, -7.708, 4.769], [-7.708, -7.708, 4.769], [-3.854, -1.927, 6.122], [-7.703, -9.631, 6.127], [-7.708, -1.927, 6.125], [-3.861, -9.643, 6.136], [-3.86, -5.784, 6.127], [-7.701, -5.772, 6.135], [-1.924, -1.923, 7.483], [-5.785, -1.932, 7.484], [-9.632, -9.632, 7.482], [-9.638, -5.784, 7.482], [-5.786, -9.63, 7.511], [-5.776, -5.786, 7.511], [-9.635, -7.708, 8.854], [-1.943, -3.852, 8.855], [-5.767, -0.003, 8.856], [-5.783, -7.709, 8.896], [-5.761, -3.843, 8.88], [-1.95, -0.012, 8.88], [-3.844, -11.409, 10.24], [-7.721, -4.021, 10.24], [-7.737, -8.163, 10.236], [-3.828, -7.265, 10.237], [-3.833, -3.368, 10.249], [-3.877, -0.478, 10.254], [-3.856, -1.94, 12.511], [-1.278, -1.969, 12.573], [-6.432, -1.915, 12.574], [-5.149, -8.918, 12.582], [-6.414, -6.527, 12.582], [-5.188, -4.321, 12.581], [-6.375, -11.127, 12.584], [-9.008, -6.584, 12.588], [-10.266, -8.86, 12.59], [-9.047, -11.165, 12.598], [-2.52, -4.279, 12.599], [-7.711, -8.878, 12.656], [-3.854, -6.569, 12.661], [-3.855, -11.185, 12.716], [-7.71, -4.262, 12.715], [-5.765, -0.797, 14.864], [-1.947, -3.088, 14.864], [-4.496, -3.075, 14.812], [-3.216, -0.811, 14.813], [-9.636, -7.723, 14.886], [-5.788, -10.034, 14.884], [-5.777, -5.411, 14.884], [-4.498, -7.705, 14.834], [-7.067, -7.742, 14.832], [-0.648, -0.776, 14.85], [-7.064, -3.11, 14.849], [-8.349, -10.018, 14.854], [-3.216, -5.43, 14.857], [-8.358, -5.405, 14.863], [-10.916, -10.042, 14.864], [-6.42, -6.547, 17.115], [-10.274, -8.857, 17.118], [-6.418, -1.922, 17.111], [-6.421, -11.173, 17.106], [-2.571, -4.232, 17.114], [-7.71, -8.878, 17.134], [-3.851, -11.196, 17.129], [-7.714, -4.251, 17.127], [-3.856, -1.942, 17.127], [-3.855, -6.567, 17.142], [-5.144, -4.274, 17.105], [-9.0, -6.592, 17.121], [-8.996, -11.216, 17.109], [-5.144, -8.899, 17.117], [-1.294, -1.966, 17.115], [-8.351, -5.388, 19.372], [-4.494, -7.703, 19.39], [-0.64, -0.768, 19.371], [-8.344, -10.012, 19.367], [-4.494, -3.078, 19.372], [-9.633, -7.726, 19.4], [-5.781, -10.038, 19.389], [-1.929, -3.096, 19.39], [-5.782, -0.786, 19.393], [-5.787, -5.404, 19.394], [-7.075, -3.122, 19.368], [-3.219, -5.432, 19.387], [-10.925, -10.057, 19.377], [-7.069, -7.747, 19.372], [-3.218, -0.808, 19.365]]}}], "notes_on_the_results": {"notes": ["the search could add or remove atoms at the chemical potentials given, as if from a reservoir, and the interface energy includes what that gained; had the two crystals been their only source, with pure elements left over, the same cells would give 1.99 J/m², or less if those elements reacted in turn"]}, "run_times": ["structure search with the learned potential PET-MAD, 4 runs (155 to 188 atoms): 608 to 897 s each on 16 vCPUs (AMD EPYC).", "r²SCAN relaxation in our DFT code, 2 runs (187 to 188 atoms): 168 to 550 s each on 16 vCPUs (AMD EPYC).", "r²SCAN single point in our DFT code (188 atoms): 592 s on 16 vCPUs (AMD EPYC).", "r²SCAN single point in our DFT code (187 atoms): 168 s on 16 vCPUs (AMD EPYC)."]}